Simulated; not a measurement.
{"formula": "La12RuIr6", "space_group": "R-3", "property": "Mössbauer parameters", "of": {"nucleus": "193Ir"}, "method": {"name": "r²SCAN", "program": "dft", "known_error": "These runs use's own PAW data, which differ from the ground state's."}, "notes": ["Spin–orbit coupling is left out, which can move the gradients at and beside Ir. In our tests it moved some heavy elements' by next to nothing, and Bi's in Bi₂Se₃ by over half."], "values": {"sites": {"Ir": {"isomer_shift_mm_per_s": 3.18, "quadrupole_splitting_mm_per_s": -3.7, "Vzz_1e21_V_per_m2": -22.2, "asymmetry": 0.71, "Vzz_axis": "at 86° to its shortest bond (to La)"}}}, "structure": {"cell": {"a": 12.803, "c": 12.198}, "sites": [["La", "18f", 0.022, 0.215, 0.3931], ["La", "18f", 0.0362, 0.2036, 0.8836], ["Ru", "3a", 0, 0, 0], ["Ir", "18f", 0.0451, 0.2637, 0.6494]], "relaxed_in": "r²SCAN", "starting_structure": "a calculated one from the Alexandria database"}, "ground_state": {"method": "r²SCAN", "program": "dft", "energy_above_hull_meV_per_atom": 0, "magnetic_order": "none"}, "notes_on_the_results": {"notes": ["The parameters are for atoms at rest. Velocities are for the γ ray of 73 keV. The splitting has the sign of eQVzz, for the ground level's tabulated quadrupole moment Q of +751 mb (Stone, IAEA, INDC(NDS)-0833, 2021).", "By Löwdin's projections in the DFT code, Ir's d orbitals hold 8.13 electrons, and dxy + dx²−y² − (dxz + dyz)/2 − dz² is −0.03, with z along the axis of Vzz. These counts move charge from anions to cations, so they compare only between sites with like neighbours, and to about 0.03 electron. A positive imbalance makes Vzz more positive, but uneven p orbitals, which aren't counted, often outweigh it.", "The isomer shift is against Ir metal, from the density at the nucleus by a straight line that is fitted to the measured shifts of 7 sites. So few sites make the known error itself unsure, and five of them are complex ions, which we calculated in salts of our own choice."]}, "run_times": {"this_property": ["r²SCAN single point with electric field gradients (19 atoms, 325 k-points): 2.5 min on 16 vCPUs (Intel Xeon).", "r²SCAN single point with electric field gradients on a coarser k-mesh as a check (19 atoms, 160 k-points): 49 s on 4 vCPUs (Intel Xeon).", "r²SCAN single point (19 atoms, 160 k-points): 23 s on 16 vCPUs (AMD EPYC).", "Together these used 49 vCPU-minutes."]}}